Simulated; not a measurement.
{"formula": "LiInTe2", "space_group": "I-42d", "property": "lattice thermal conductivity", "of": {"temperature_K": 300}, "method": {"name": "the phonons' Boltzmann equation with three-phonon, four-phonon and isotope scattering, and wave-like tunnelling between branches, on forces from r²SCAN+rVV10", "program": "The DFT code, phono3py 4.13 and FourPhonon 1.3, with our own scripts for the force constants", "known_error": "In our test of r²SCAN near 300 K on 44 crystals that are bonded in three dimensions, it lay typically 13% above single crystals' measured values and 50% above polycrystals', and one in ten was off by a factor of 2."}, "notes": ["The crystal is taken as perfectly ordered, and any mixing of its elements on one kind of site, as in a solid solution, would usually lower the conductivity, and greatly if their masses differ widely.", "The conductivity is a mean over directions, for the perfect lattice as it is at 0 K, whether or not that survives to this temperature.", "The force constants were fitted to the forces in 140 randomly displaced supercells, with Born charges found by perturbation theory with r²SCAN.", "The strongest bonds set the cubic forces' share, which says little of a loosely held atom.", "The carriers' medians are weighted by the heat that each mode carries, and that of the free path needn't be the product of the other two. These medians follow whichever modes still carry the heat, so more scattering can raise them.", "Branches are counted from the lowest at each wavevector.", "The phonons' mesh has 1,210 wavevectors, and a listed mode's share of the heat is that of all its equivalent wavevectors together. The modes nearest Γ also stand for the longer waves that the mesh misses, so their shares, and those of the lowest frequencies, depend on the mesh. The four-phonon rates are sampled at random, so the lifetime and share of a mode that is scattered mostly that way can be far off.", "Tunnelling between branches is in the conductivity, and is left out of the shares of the heat and of the medians.", "Wavevectors q are in the reciprocal axes of the conventional cell.", "The values leave out spin–orbit coupling.", "The remaining notes are on the crystal's structure and ground state.", "The gap in r²SCAN+rVV10 is typically 20 to 30% too narrow, by our tests.", "With spin–orbit coupling a gap in r²SCAN+rVV10 is usually too narrow, so it needn't be nearer the real one than the gap without."], "structure": {"cell": {"a": 6.441, "c": 12.598}, "sites": [["Li", "4a", 0, 0, 0], ["In", "4b", 0, 0, 0.5], ["Te", "8d", 0.2422, 0.25, 0.125]], "relaxed_in": "r²SCAN+rVV10", "starting_structure": "a calculated one from the Materials Project"}, "values": {"conductivity_W_per_m_K": 4.5, "conductivity_by_axis_W_per_m_K": {"a": 4.0, "b": 4.0, "c": 5.3}, "isotopically_pure_conductivity_W_per_m_K": 4.5, "conductivity_in_100_nm_grains_W_per_m_K": 2.2, "conductivity_by_axis_within_one_100_nm_grain_W_per_m_K": {"a": 2.0, "b": 2.0, "c": 2.5}, "frequency_below_which_heat_is_carried_in_100_nm_grains_cm-1": {"50%": 31, "90%": 66}, "percent_of_heat_by_the_lowest_three_branches_in_100_nm_grains": 66, "lattice_thermal_diffusivity_mm2_per_s": 3.7, "isochoric_heat_capacity_MJ_per_m3_K": 1.19, "heat_carriers": {"median_free_path_nm": 110, "median_speed_km_per_s": 1.4, "median_lifetime_ps": 76, "percent_of_heat_capacity_that_carries_half_the_heat": 1.2}, "frequency_below_which_heat_is_carried_cm-1": {"50%": 25, "90%": 55}, "percent_of_heat_by_frequency_cm-1": {"0 to 10": 11, "10 to 20": 24, "20 to 30": 30, "30 to 40": 16, "40 to 50": 6, "50 to 60": 6, "60 to 70": 4, "over 70": 4}, "percent_of_heat_by_branch": {"1": 29, "2": 33, "3": 20, "4": 3, "5": 2, "6": 3, "7 to 24": 10}, "modes_that_carry_the_most_heat": [{"branch": 2, "at": "q = (1/11, 0, 0)", "equivalent_wavevectors": 4, "frequency_cm-1": 9, "speed_km_per_s": 1.8, "lifetime_ps": 560, "percent_of_heat": 3.7}, {"branch": 3, "at": "q = (1/11, 0, 1/5)", "equivalent_wavevectors": 8, "frequency_cm-1": 22, "speed_km_per_s": 2.9, "lifetime_ps": 93, "percent_of_heat": 3.0}, {"branch": 2, "at": "q = (1/11, 0, 1/5)", "equivalent_wavevectors": 8, "frequency_cm-1": 13, "speed_km_per_s": 1.8, "lifetime_ps": 210, "percent_of_heat": 2.5}, {"branch": 1, "at": "q = (1/11, 0, 0)", "equivalent_wavevectors": 4, "frequency_cm-1": 7, "speed_km_per_s": 1.5, "lifetime_ps": 480, "percent_of_heat": 2.3}, {"branch": 3, "at": "q = (1/11, 1/11, 1/5)", "equivalent_wavevectors": 8, "frequency_cm-1": 27, "speed_km_per_s": 2.8, "lifetime_ps": 82, "percent_of_heat": 2.1}, {"branch": 3, "at": "q = (1/11, 0, 0)", "equivalent_wavevectors": 4, "frequency_cm-1": 13, "speed_km_per_s": 2.7, "lifetime_ps": 140, "percent_of_heat": 2.1}, {"branch": 3, "at": "q = (1/11, 1/11, 0)", "equivalent_wavevectors": 4, "frequency_cm-1": 19, "speed_km_per_s": 2.7, "lifetime_ps": 120, "percent_of_heat": 1.6}, {"branch": 1, "at": "q = (0, 0, 1/5)", "equivalent_wavevectors": 2, "frequency_cm-1": 10, "speed_km_per_s": 1.8, "lifetime_ps": 410, "percent_of_heat": 1.6}], "heat_capacity_weighted_anharmonic_linewidth_percent_of_frequency": 1.3, "cubic_forces_at_classical_thermal_displacements_percent_of_harmonic": 24, "four_phonon_percent_of_heat_carrying_phonons_scattering": 23, "tunnelling_percent_of_conductivity": 2}, "ground_state": {"method": "r²SCAN+rVV10", "program": "dft", "energy_above_hull_meV_per_atom": 0, "magnetic_order": "none"}, "notes_on_the_results": {"notes": ["The conductivity would be 34% higher without four-phonon scattering, and unchanged in the relaxation-time approximation.", "Our own correction for the longest sound waves, which phono3py's mesh samples poorly, gives 11% of the conductivity.", "The grains' walls are taken to scatter every phonon. The conductivity in grains includes 0.07 W/(m K) of tunnelling, which was calculated again with the walls' scattering added to the modes' widths. The values by axis within one grain include tunnelling.", "By the fitted force constants, the lowest optical mode at Γ is 43 cm⁻¹, moving the atoms mostly perpendicular to c, with 75% of its kinetic energy on Te and 21% on In; and the lowest mode of the waves that double the cell, at q = (1/2, 0, 1/2), is 28 cm⁻¹, with 60% of its kinetic energy on Te and 39% on In. Under 40 cm⁻¹ the fit can be off by tens of cm⁻¹, and can hide a weak instability. A mode can be low because its atoms are heavy, so these shares needn't show which atom is held most loosely.", "A separate calculation of its harmonic spectrum, by frozen waves, found no imaginary mode at its own wavevectors."]}, "run_times": {"this_property": ["Drawing of randomly displaced supercells: 1 s on 4 vCPUs (AMD EPYC).", "r²SCAN+rVV10 single point, 128 runs: from 9 s (32 atoms, 9 k-points) to 27 s (40 atoms, 16 k-points) on 16 vCPUs (AMD EPYC), summing to 29 min.", "r²SCAN+rVV10 single point, 16 runs (24 atoms, 9 k-points): 18 to 28 s each on 4 vCPUs (AMD EPYC), summing to 6.4 min.", "r²SCAN DFPT permittivity and Born charges with their ground state (8 atoms, 75 k-points, further k-points of its own for the field's response): 1.9 min on 4 vCPUs (AMD EPYC 7R13).", "phono3py and FourPhonon, phonon Boltzmann transport with three-phonon scattering and randomly sampled four-phonon processes, after a fit of force constants to given forces (8 atoms, 1,210 three-phonon q-points): 2.9 min on 16 vCPUs (AMD EPYC).", "Together these used 9.0 vCPU-hours."]}}